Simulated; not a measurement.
{"formula": "BaCo2(PO4)2·H2O", "space_group": "C2", "property": "altermagnetism and spin splitting", "method": {"name": "r²SCAN+U (U = 2.3 eV on Co)", "program": "dft", "known_error": "Its classing of a given order agreed with a second analysis for all 137 antiferromagnets in our tests, so it is as sure as the calculated order and structure."}, "notes": ["In the calculated order, spins are opposed in all of the Co–Co pairs at 3.82 Å and in none at 3.89 Å. The real crystal's pattern can be another.", "The remaining notes are on the crystal's structure and ground state.", "In our tests on oxides, the gap in r²SCAN with a U missed measured ones by 0.5 eV on average, and was about as often too wide as too narrow.", "r²SCAN+U can choose the wrong magnetic order, or give one to a crystal that really has none."], "caution": "Some of these results are doubtful; see the notes after them.", "structure": {"cell": {"a": 9.245, "b": 4.891, "c": 8.328, "beta": 91.85}, "sites": [["Ba", "2a", 0, 0, 0], ["Co", "4c", 0.1675, 0.4405, 0.6475], ["H", "4c", 0.0592, 0.0552, 0.4339], ["P", "4c", 0.1544, 0.5079, 0.2613], ["O", "2b", 0, 0.1713, 0.5], ["O", "4c", 0.0058, 0.5589, 0.7908], ["O", "4c", 0.1794, 0.1986, 0.2546], ["O", "4c", 0.1829, 0.6327, 0.4319], ["O", "4c", 0.2444, 0.1678, 0.8466]], "relaxed_in": "r²SCAN+U (U = 2.3 eV on Co)", "starting_structure": "a calculated one from the Materials Project"}, "values": {"is_altermagnet": false, "largest_spin_moment_within_a_sphere_μB": 2.6, "best_other_order_less_best_altermagnet_meV_per_magnetic_atom": -0.5}, "ground_state": {"method": "r²SCAN+U", "program": "dft", "energy_above_hull_meV_per_atom": 6, "magnetic_order": "antiferromagnetic"}, "notes_on_the_results": {"notes": ["It isn't an altermagnet, since a translation takes one spin's atoms to the other's, which makes the two spins' bands the same at every k-point. Of the orders that were searched, the best altermagnet lies within 0.5 meV per Co of it, which is too close to rank. That compares the best order of each sort on the structure and k-points of the search's rougher runs, and so leaves out what each gains by relaxing."]}}